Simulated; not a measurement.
{"formula": "CeSn3", "space_group": "Pm-3m", "property": "relaxed structure and ground state", "method": {"name": "vdW-DF-cx", "program": "VASP 6.6.1", "in_general": "The crystal is relaxed with density functional theory in VASP, a plane-wave PAW code, using vdW-DF-cx, a nonlocal van der Waals functional, with spin. DFT starts from a learned potential's guess (PET-MAD or PET-OMat) where that lies near the starting structure, and from the starting structure too where the guess goes far. A few collinear magnetic orders are tried wherever a moment survives, and the relaxation keeps the starting symmetry unless such an order lowers it. All this is at 0 K, for perfectly ordered crystals, without zero-point energy, spin–orbit coupling or a Hubbard U. VASP gives the energies, forces and stresses, and our own optimiser moves the atoms and the cell, with the stress corrected for the finite cutoff.", "caveats": ["A partly filled f shell can have several states, which VASP didn't search, so this one may not be the lowest. We haven't tested this functional against measurements on such crystals."]}, "notes": ["Ce's 4f electrons are in the valence. Functionals often place such levels poorly, and we haven't tested vdW-DF-cx on them.", "A partly filled f shell can have several states, which VASP didn't search, so this one may not be the lowest. We haven't tested this functional against measurements on such crystals."], "caution": "Some of these results are doubtful; see the notes after them.", "values": {"volume_Å3_per_atom": 25.23, "density_g_per_cm3": 8.16, "formation_energy_eV_per_atom": -0.576, "band_gap_eV": 0.0, "magnetic_order": "ferromagnetic", "net_spin_moment_μB_per_formula_unit": 0.59, "largest_atomic_spin_moment_μB": 0.48}, "structure": {"cell": {"a": 4.656}, "sites": [["Ce", "1a", 0, 0, 0], ["Sn", "3c", 0, 0.5, 0.5]], "relaxed_in": "vdW-DF-cx", "starting_structure": "a measured one from the Crystallography Open Database", "before_relaxation": {"space_group": "Pm-3m", "cell": {"a": 4.711}, "sites": [["Ce", "1a", 0, 0, 0], ["Sn", "3c", 0, 0.5, 0.5]]}}, "measured": ["Measured at an unlisted temperature: a = 4.711 Å (Wyckoff, The Structure of Crystals, supplement to the second edition, 1935; COD 5910151). Cells that old were often given in kX units, and so may be 0.2% too short. The relaxed volume is 3.5% smaller."], "notes_on_the_results": {"notes": ["Relaxed CeSn₃: space group Pm-3m, 4 atoms in the primitive cell, 25.23 Å³ per atom, 8.16 g/cm³", "Neighbours: Ce has 12 Sn at 3.29 Å [cuboctahedron]. Sn has 4 Ce at 3.29 Å and 8 Sn at 3.29 Å [cuboctahedron].", "Formation energy: −0.576 eV per atom, from fcc Ce (space group Fm-3m) and white Sn (space group I4_1/amd; vdW-DF-cx puts this form 56 meV per atom lower than grey Sn).", "Magnetism: undecided, since the lowest states are too close to rank with confidence. One has opposed spins and no net moment, and the results here are for another, which is ferromagnetic, with a net moment of 0.59 μB per formula unit (μ₀M = 0.068 T). The moments within atomic spheres, whose radii are about 0.4 of each atom's shortest bond and so grow with it, are Ce 0.48 μB. DFT often gives a metal weak moments that the real one lacks, so these may not be real.", "No state is clearly lower than this one, of those found from six collinear starts. On the structure relaxed from parallel spins, rougher runs with fewer k-points give the states these energies in meV per Ce, by the share of Ce–Ce pairs that are opposed: parallel (0.7 μB on Ce), 0; all at 4.66 Å (0.7 μB on Ce), +9.3; 2/3 at 4.66 Å, +16.7; 1/6 at 4.66 Å, +18.0. With the full k-points, and relaxed only where that promised a gain, the best other state lies 2.0 meV per Ce lower. That is within these runs' error, and here parallel spins are shown. The list leaves out further states, from +22 up.", "Band gap (vdW-DF-cx): none, so it is a metal. The density of states at the Fermi level, averaged over about 0.1 eV, is 1.26 per eV per atom. Its spin polarisation is 20%, in favour of the majority spin."]}, "run_times": {"this_calculation": ["VASP, vdW-DF-cx single point, 7 runs: from 23 s (4 atoms, 256 k-points, light settings) to 2.9 min (8 atoms, 8×8×8 k-mesh, spin-polarised) on 16 vCPUs, summing to 9.8 min.", "VASP, vdW-DF-cx single point (16 atoms, 64 k-points, spin-polarised, light settings): 3.3 min on 32 vCPUs (Intel Xeon).", "The learned potential PET-OMat, finite-difference Hessian to precondition DFT's relaxation, 3 runs (4 atoms): 8 s each on 4 vCPUs (AMD EPYC), summing to 24 s.", "VASP, vdW-DF-cx relaxation, 3 runs (4 atoms, spin-polarised, 3 steps): from 2.1 min (256 k-points) to 3.8 min (1,024 k-points) on 16 vCPUs, summing to 9.2 min.", "VASP, vdW-DF-cx single point with band energies (4 atoms, 1,024 k-points, bands at 72 k-points, spin-polarised): 1.7 min on 16 vCPUs (Intel Xeon).", "Together these used 7.3 vCPU-hours."]}}